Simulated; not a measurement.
{"formula": "MgH2", "space_group": "Pbcn", "property": "infrared spectrum", "method": {"name": "r²SCAN, from the harmonic vibrations at Γ and the Born charges", "program": "dft", "known_error": "In our tests of r²SCAN on 200 measured infrared and Raman lines of 41 crystals, half of the frequencies were within 1.6% and nine in ten within 7%, soft ones worst, but no intensity was compared with a measurement."}, "notes": ["By symmetry, the optical modes are 4Ag + 5B1g + 4B2g + 5B3g, seen in Raman spectra alone; 4B1u + 3B2u + 4B3u, seen in infrared spectra alone; and 4Au, seen in neither.", "Only a few kinds of bond are examined in naming a mode's motion, so it may also stretch others.", "The lines are at their harmonic, transverse frequencies. Stability away from Γ wasn't calculated. Intensities are areas, averaged over directions and for a mole of the formula as it's written. A relative one has the largest as 100, and is null where symmetry forbids the line. Brackets give the direction of the field that is absorbed. Only the main shares of the kinetic energy are given.", "The remaining notes are on the crystal's structure and ground state.", "The gap in r²SCAN is typically 20 to 30% too narrow, by our tests."], "caution": "Some of these results are doubtful; see the notes after them.", "values": {"infrared_active_lines": 11, "strongest_line_cm-1": 603, "its_intensity_km_per_mol": 1054, "total_intensity_km_per_mol": 5779, "highest_polar_longitudinal_frequency_cm-1": 1413, "lines": [{"frequency_cm-1": 190, "symmetry": "B3g", "relative_intensity": null, "raman_active": true, "kinetic_energy": "Mg 99%"}, {"frequency_cm-1": 197, "symmetry": "Ag", "relative_intensity": null, "raman_active": true, "kinetic_energy": "Mg 98%"}, {"frequency_cm-1": 211, "symmetry": "B1g", "relative_intensity": null, "raman_active": true, "kinetic_energy": "Mg 99%"}, {"frequency_cm-1": 235, "symmetry": "B3u (∥ a)", "relative_intensity": 0, "raman_active": false, "kinetic_energy": "Mg 99%"}, {"frequency_cm-1": 256, "symmetry": "Au", "relative_intensity": null, "raman_active": false, "kinetic_energy": "Mg 99%"}, {"frequency_cm-1": 259, "symmetry": "B1g", "relative_intensity": null, "raman_active": true, "kinetic_energy": "Mg 99%"}, {"frequency_cm-1": 299, "symmetry": "B1u (∥ c)", "relative_intensity": 2, "raman_active": false, "kinetic_energy": "Mg 88%"}, {"frequency_cm-1": 315, "symmetry": "B2g", "relative_intensity": null, "raman_active": true, "kinetic_energy": "Mg 99%"}, {"frequency_cm-1": 355, "symmetry": "B3g", "relative_intensity": null, "raman_active": true, "kinetic_energy": "Mg 89%"}, {"frequency_cm-1": 516, "symmetry": "B1u (∥ c)", "relative_intensity": 37, "raman_active": false, "kinetic_energy": "H 86%"}, {"frequency_cm-1": 527, "symmetry": "B3g", "relative_intensity": null, "raman_active": true, "kinetic_energy": "H 89%"}, {"frequency_cm-1": 532, "symmetry": "B3u (∥ a)", "relative_intensity": 78, "raman_active": false, "kinetic_energy": "H 95%"}, {"frequency_cm-1": 603, "symmetry": "B2u (∥ b)", "relative_intensity": 100, "raman_active": false, "kinetic_energy": "H 95%"}, {"frequency_cm-1": 676, "symmetry": "Ag", "relative_intensity": null, "raman_active": true, "kinetic_energy": "H 99%"}, {"frequency_cm-1": 702, "symmetry": "Au", "relative_intensity": null, "raman_active": false, "kinetic_energy": "H 100%"}, {"frequency_cm-1": 721, "symmetry": "B1g", "relative_intensity": null, "raman_active": true, "kinetic_energy": "H 100%"}, {"frequency_cm-1": 851, "symmetry": "B2g", "relative_intensity": null, "raman_active": true, "kinetic_energy": "H 99%"}, {"frequency_cm-1": 872, "symmetry": "B1u (∥ c)", "relative_intensity": 97, "raman_active": false, "kinetic_energy": "H 96%", "motion": "stretches Mg–H"}, {"frequency_cm-1": 973, "symmetry": "Ag", "relative_intensity": null, "raman_active": true, "kinetic_energy": "H 100%", "motion": "stretches Mg–H"}, {"frequency_cm-1": 1053, "symmetry": "B2u (∥ b)", "relative_intensity": 81, "raman_active": false, "kinetic_energy": "H 98%", "motion": "stretches Mg–H"}, {"frequency_cm-1": 1056, "symmetry": "B3u (∥ a)", "relative_intensity": 30, "raman_active": false, "kinetic_energy": "H 98%", "motion": "stretches Mg–H"}, {"frequency_cm-1": 1070, "symmetry": "B1g", "relative_intensity": null, "raman_active": true, "kinetic_energy": "H 99%", "motion": "stretches Mg–H"}, {"frequency_cm-1": 1083, "symmetry": "B3g", "relative_intensity": null, "raman_active": true, "kinetic_energy": "H 100%", "motion": "stretches Mg–H"}, {"frequency_cm-1": 1090, "symmetry": "B2g", "relative_intensity": null, "raman_active": true, "kinetic_energy": "H 100%", "motion": "stretches Mg–H"}, {"frequency_cm-1": 1127, "symmetry": "B1u (∥ c)", "relative_intensity": 49, "raman_active": false, "kinetic_energy": "H 98%", "motion": "stretches Mg–H"}, {"frequency_cm-1": 1162, "symmetry": "Au", "relative_intensity": null, "raman_active": false, "kinetic_energy": "H 100%", "motion": "stretches Mg–H"}, {"frequency_cm-1": 1209, "symmetry": "B3u (∥ a)", "relative_intensity": 66, "raman_active": false, "kinetic_energy": "H 98%", "motion": "stretches Mg–H"}, {"frequency_cm-1": 1305, "symmetry": "Au", "relative_intensity": null, "raman_active": false, "kinetic_energy": "H 100%", "motion": "stretches Mg–H"}, {"frequency_cm-1": 1339, "symmetry": "B2u (∥ b)", "relative_intensity": 7, "raman_active": false, "kinetic_energy": "H 100%", "motion": "stretches Mg–H"}, {"frequency_cm-1": 1366, "symmetry": "Ag", "relative_intensity": null, "raman_active": true, "kinetic_energy": "H 99%", "motion": "stretches Mg–H"}, {"frequency_cm-1": 1370, "symmetry": "B3g", "relative_intensity": null, "raman_active": true, "kinetic_energy": "H 99%", "motion": "stretches Mg–H"}, {"frequency_cm-1": 1418, "symmetry": "B1g", "relative_intensity": null, "raman_active": true, "kinetic_energy": "H 99%", "motion": "stretches Mg–H"}, {"frequency_cm-1": 1494, "symmetry": "B2g", "relative_intensity": null, "raman_active": true, "kinetic_energy": "H 100%", "motion": "stretches Mg–H"}]}, "structure": {"cell": {"a": 4.474, "b": 5.402, "c": 4.903}, "sites": [["Mg", "4c", 0, 0.1658, 0.25], ["H", "8d", 0.2281, 0.1099, 0.5804]], "relaxed_in": "r²SCAN", "starting_structure": "a calculated one from the Materials Project"}, "ground_state": {"method": "r²SCAN", "program": "dft", "energy_above_hull_meV_per_atom": 0, "magnetic_order": "none"}, "notes_on_the_results": {"notes": ["The second strongest line, at 872 cm⁻¹, is 97% as strong as the strongest, so a small error could make them change places.", "The Born charges, as means over directions and each element's atoms, are 1.89 for Mg and −0.95 for H."]}, "run_times": {"this_property": ["r²SCAN DFPT Γ-point phonons, permittivity and Born charges with their ground state (12 atoms, 96 k-points, further k-points of its own for the field's response): 22 s on 16 vCPUs (Intel Xeon)."]}}